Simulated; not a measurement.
{"formula": "C9H6AuClN3PS3", "space_group": "P-1", "property": "Mössbauer parameters", "of": {"nucleus": "197Au"}, "method": {"name": "r²SCAN+rVV10", "program": "dft", "known_error": "Those of linear gold(I) were 11 to 38% too small, and those of square-planar gold(III) up to 1.9 mm/s off, most of all where the measured one is near zero."}, "notes": ["Spin–orbit coupling is left out, which can move the gradients at and beside Au. In our tests it moved some heavy elements' by next to nothing, and Bi's in Bi₂Se₃ by over half.", "The line was fitted to shifts from −1.47 to +2.45 mm/s, so one outside that range may be further off.", "The remaining notes are on the crystal's structure and ground state.", "In a crystal of molecules, the gap in r²SCAN+rVV10 was typically 35 to 45% narrower than by G₀W₀ in our tests."], "structure": {"cell": {"a": 8.45, "b": 8.598, "c": 9.496, "alpha": 91.24, "beta": 98.21, "gamma": 105.45}, "sites": [["Au", "2i", 0.0584, 0.4833, 0.3034], ["C", "2i", 0.0211, 0.0675, 0.1763], ["C", "2i", 0.1663, 0.861, 0.1868], ["C", "2i", 0.1772, 0.1128, 0.1392], ["C", "2i", 0.2866, 0.634, 0.0394], ["C", "2i", 0.299, 0.1267, 0.5419], ["C", "2i", 0.335, 0.4843, 0.8687], ["C", "2i", 0.3638, 0.2863, 0.5193], ["C", "2i", 0.4108, 0.6329, 0.8257], ["C", "2i", 0.4292, 0.7465, 0.3256], ["P", "2i", 0.2311, 0.6789, 0.2095], ["N", "2i", 0.2584, 0.9954, 0.1455], ["N", "2i", 0.2654, 0.4851, 0.9895], ["N", "2i", 0.4828, 0.6431, 0.4056], ["H", "2i", 0.066, 0.8613, 0.82], ["H", "2i", 0.1815, 0.0455, 0.4944], ["H", "2i", 0.2343, 0.2315, 0.1051], ["H", "2i", 0.304, 0.3581, 0.4488], ["H", "2i", 0.3278, 0.3706, 0.8138], ["H", "2i", 0.4689, 0.6603, 0.7316], ["S", "2i", 0.0246, 0.1274, 0.7781], ["S", "2i", 0.3952, 0.7809, 0.9404], ["S", "2i", 0.4339, 0.0618, 0.6622], ["Cl", "2i", 0.1073, 0.7183, 0.5826]], "relaxed_in": "r²SCAN+rVV10", "starting_structure": "a measured one from the Crystallography Open Database"}, "values": {"sites": {"Au": {"isomer_shift_mm_per_s": null, "quadrupole_splitting_mm_per_s": -5.94, "Vzz_1e21_V_per_m2": -55.7, "asymmetry": 0.18, "Vzz_axis": "along its bonds to Cl and P"}}}, "ground_state": {"method": "r²SCAN+rVV10", "program": "dft", "energy_above_hull_meV_per_atom": 363, "magnetic_order": "none"}, "notes_on_the_results": {"notes": ["The parameters are for atoms at rest. Velocities are for the γ ray of 77.3 keV. The splitting has the sign of eQVzz, for the ground level's tabulated quadrupole moment Q of +547 mb (Stone, IAEA, INDC(NDS)-0833, 2021).", "At Au the isomer shift comes out as +3.06 mm/s.", "By Löwdin's projections in the DFT code, Au's d orbitals hold 9.65 electrons, and dxy + dx²−y² − (dxz + dyz)/2 − dz² is +0.26, with z along the axis of Vzz. These counts move charge from anions to cations, so they compare only between sites with like neighbours, and to about 0.03 electron. A positive imbalance makes Vzz more positive, but uneven p orbitals, which aren't counted, often outweigh it.", "The isomer shift is against a source in Pt, from the density at the nucleus by a straight line that is fitted to the measured shifts of 12 sites. It misses those by nearly a fifth of their range, so the shift isn't given as a value."]}, "run_times": {"this_property": ["r²SCAN+rVV10 single point with electric field gradients (48 atoms, 64 k-points): 52 s on 4 vCPUs (Intel Xeon).", "r²SCAN+rVV10 single point (48 atoms, 64 k-points): 56 s on 16 vCPUs (Intel Xeon).", "Together these used 18 vCPU-minutes."]}}